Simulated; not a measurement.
{"material": "R-3m LiPb(11-20) on R-3m MoB₂(10-14)", "family": "joints between two conductors", "design": {"substrate": "MoB2", "film": "LiPb", "fit": 1}, "method": "One abrupt interface between two stoichiometric slabs in vacuum, at 0 K, with the film strained to the substrate. Indices are on the axes of each space group's standard setting. Each crystal was relaxed beforehand in r²SCAN+rVV10 in VASP. The learned potential PET-MAD ranked its faces and endings, and with D3 chose the arrangement, and but for magnetic metals and some other magnets set the film's thinning and inner displacements and each slab's far face, which DFT holds as they are. r²SCAN+rVV10 in our DFT code (PAW, 480 eV, dipole correction) relaxed up to 6 Å on each side of the interface, and the same atoms of each slab alone, for up to three pairs of endings. The values are those of the pair with the highest work of separation less the cost of its two cuts, which is the potential's less what the bare slabs gain in DFT.", "check_against_measurements": {"summary": "The works were compared with published values for 30 pairs. The 6 pairs of solid elements, whose values rest on estimated surface energies, were 0.27 J/m² off (root mean square), but the 24 of a metal on a carbide, nitride or boride, mostly measured as liquid drops and then raised by 28% (the median by which the solid metals' calculated surface energies exceed their liquids' measured surface tensions), were 1.3 J/m² too high on average, and their differences hardly beat predicting none (1.15 against 1.26 J/m²). The work functions of 41 faces, nearly all of elements, were 0.31 eV off, and 0.11 eV too low on average. Works between other compounds, and the distance, are unchecked. About a fifth of the library was added after this comparison: most of its magnets, ordered alloys and semimetals, every crystal of over 24 atoms, and those with Pr, Nd or a noble gas.", "properties": {"work of separation": {"bar": "missed, with an error in a change of 1.18 J/m², against a bar of 0.45 and 1.44 for predicting no change", "least_change_taken_as_resolved": "1.45 J/m²"}, "contact potential": {"bar": "missed, with an error in a change of 0.41 eV, against a bar of 0.30 and 0.82 for predicting no change", "least_change_taken_as_resolved": "0.45 eV"}}}, "warnings": ["Nothing tests how far the two crystals would react in time, or whether this interface could be grown. Other faces, endings or oxygen contents can give very different values."], "caution": "Some of these results are doubtful; see the notes after them.", "substrate": {"formula": "MoB2", "space_group": "R-3m", "lattice_lengths_A": [3.009, 3.009, 20.905], "face": "(10-14)", "cells_in_the_ending": 1, "outer_planes_before_relaxing": "MoB₂, MoB₂ at 1.0 Å, MoB₂ at 2.4 Å", "on_the_relaxed_bare_face": "each element's outermost atom lies at a depth of 0.0 Å for B and 0.1 Å for Mo", "bare_work_function_eV": 4.83}, "film": {"formula": "LiPb", "space_group": "R-3m", "lattice_lengths_A": [4.973, 4.973, 6.115], "face": "(11-20)", "cells_in_the_ending": 1, "outer_planes_before_relaxing": "LiPb, LiPb at 2.5 Å", "on_the_relaxed_bare_face": "each element's outermost atom lies at a depth of 0.0 Å for Li and 0.1 Å for Pb", "note": "The lattice lengths are the unstrained crystal's, and the bare levels the strained film's.", "bare_work_function_eV": 3.81}, "fit": "4 cells of LiPb(11-20) on 3 of MoB₂(10-14), with [1-100] along [3-2-1-1], in 70.3 Å² and 130 atoms; the film is strained by +4.4% and −4.2% in the plane and −0.4% along its normal", "values": {"work_of_separation_J_per_m2": 1.77, "shortest_distance_across_A": 2.29, "contact_potential_eV": -1.02}, "standard_errors": {}, "definitions": {"work_of_separation_J_per_m2": "The energy to part the interface into two relaxed slabs, with the film still strained.", "shortest_distance_across_A": "The shortest distance between an atom of the substrate and one of the film.", "contact_potential_eV": "The film's work function less the substrate's, on the bare faces that join."}, "search": ["the learned potential PET-MAD, with D3's dispersion, relaxed 32 placings, and has a work of separation of 1.97 J/m² for this one", "MoB₂ ends, before relaxing and in one cell of its face, in MoB₂, MoB₂ at 1.0 Å, MoB₂ at 2.4 Å", "LiPb ends, before relaxing and in one cell of its face, in LiPb, LiPb at 2.5 Å"], "other_endings": [], "bonding": "shortest distance across 2.29 Å (Li–B, the film's atom first); contacts within 1.17 times their covalent radii and 0.7 Å of both atoms' shortest: Li–B 7.1 per nm² at 2.29–2.46 Å, Pb–B 2.8 per nm² at 2.46–2.55 Å, Li–Mo 7.1 per nm² at 2.82–3.11 Å, Pb–Mo 8.5 per nm² at 2.88–3.19 Å", "structure": {"cell_A": [[3.009, 7.787, 0.0], [-9.028, 0.0, 0.0], [0.0, 0.0, 35.84]], "symbols": "B Mo B B Mo B B Mo B B Mo B B Mo B B Mo B B Mo B B Mo B B Mo B B Mo B B Mo B B Mo B B Mo B B Mo B B Mo B B Mo B B Mo B B Mo B B Mo B B Mo B B Mo B B Mo B B Mo B B Mo B B Mo B B Mo B B Mo B B Mo B B Mo B B Mo B Li Pb Li Pb Li Pb Li Pb Li Pb Li Pb Li Pb Li Pb Li Pb Li Pb Li Pb Li Pb Li Pb Li Pb Li Pb Li Pb Li Pb Li Pb Li Pb Li Pb", "substrate_atoms": 90, "positions_from_the_learned_potential_A": [[-6.02, 6.72, 7.0], [-4.51, 0.64, 6.93], [-6.02, 2.35, 6.83], [-4.51, 2.85, 7.4], [-3.01, 4.54, 7.79], [-4.52, 6.29, 7.65], [-4.52, 7.71, 9.06], [-6.02, 1.7, 9.12], [-4.52, 3.51, 9.15], [-3.01, 3.86, 9.96], [-4.51, 5.7, 10.05], [-3.01, 7.49, 10.11], [-6.02, 1.07, 11.37], [-4.51, 2.88, 11.44], [-6.02, 4.71, 11.5], [-4.51, 5.06, 12.29], [-3.01, 6.88, 12.37], [-4.51, 0.89, 12.43], [-4.51, 2.25, 13.69], [-6.02, 4.06, 13.75], [-4.52, 5.89, 13.84], [-3.02, 6.25, 14.64], [-4.51, 0.26, 14.68], [-3.02, 2.06, 14.73], [-6.02, 3.43, 16.02], [-4.51, 5.21, 16.04], [-6.01, 6.95, 16.33], [-4.5, 7.42, 17.01], [-3.0, 1.34, 16.9], [-4.51, 3.11, 16.89], [-3.01, 6.72, 7.0], [-1.51, 0.64, 6.93], [-3.01, 2.35, 6.83], [-1.5, 2.85, 7.4], [0.0, 4.54, 7.79], [-1.51, 6.29, 7.65], [-1.51, 7.71, 9.06], [-3.01, 1.7, 9.12], [-1.51, 3.51, 9.15], [-0.0, 3.86, 9.96], [-1.5, 5.7, 10.05], [-0.0, 7.49, 10.11], [-3.01, 1.07, 11.37], [-1.5, 2.88, 11.44], [-3.01, 4.71, 11.5], [-1.5, 5.06, 12.3], [0.0, 6.88, 12.37], [-1.5, 0.9, 12.43], [-1.5, 2.26, 13.69], [-3.01, 4.06, 13.75], [-1.5, 5.89, 13.84], [0.0, 6.23, 14.66], [-1.5, 0.27, 14.69], [-0.0, 2.06, 14.74], [-3.02, 3.41, 16.04], [-1.53, 5.2, 16.04], [-3.01, 6.98, 16.28], [-1.5, 7.37, 16.95], [-0.0, 1.35, 16.89], [-1.52, 3.11, 16.87], [-0.0, 6.72, 7.0], [-7.52, 0.64, 6.93], [-0.0, 2.35, 6.83], [-7.52, 2.85, 7.4], [-6.02, 4.54, 7.79], [1.5, 6.29, 7.65], [1.5, 7.71, 9.06], [0.0, 1.7, 9.12], [-7.52, 3.51, 9.15], [-6.02, 3.86, 9.96], [1.5, 5.7, 10.05], [-6.02, 7.49, 10.11], [0.0, 1.07, 11.37], [-7.52, 2.88, 11.44], [0.0, 4.71, 11.5], [1.5, 5.06, 12.3], [-6.02, 6.88, 12.37], [-7.53, 0.9, 12.43], [-7.52, 2.26, 13.69], [-0.0, 4.06, 13.76], [1.51, 5.89, 13.85], [-6.02, 6.24, 14.65], [-7.52, 0.27, 14.69], [-6.02, 2.05, 14.74], [0.0, 3.44, 16.08], [1.52, 5.21, 16.06], [0.0, 6.92, 16.33], [1.5, 7.39, 16.94], [-5.99, 1.39, 16.91], [-7.52, 3.1, 16.88], [1.84, 6.51, 29.0], [-1.17, 7.48, 29.01], [-2.68, 0.68, 26.5], [0.32, 5.54, 26.58], [1.83, 6.51, 24.06], [-1.18, 7.48, 24.06], [-2.64, 0.65, 21.73], [0.44, 5.45, 21.52], [-6.12, 6.52, 18.55], [-1.16, 7.63, 19.37], [-7.19, 0.67, 29.0], [-1.17, 1.64, 29.01], [0.33, 2.62, 26.5], [-5.7, 7.49, 26.58], [-7.2, 0.67, 24.06], [-1.18, 1.64, 24.06], [0.42, 2.55, 21.62], [-5.71, 7.35, 21.63], [-7.31, 0.7, 19.31], [-1.3, 1.7, 19.38], [-1.17, 4.56, 29.0], [-4.18, 5.54, 29.01], [-2.68, 6.52, 26.5], [-2.69, 3.6, 26.58], [-1.18, 4.56, 24.06], [-4.19, 5.54, 24.06], [-2.73, 6.5, 21.6], [-2.56, 3.62, 21.69], [-0.15, 4.42, 18.34], [-3.18, 5.24, 18.7], [-4.18, 2.62, 29.0], [-7.19, 3.59, 29.01], [-5.69, 4.57, 26.5], [-5.7, 1.65, 26.58], [-4.19, 2.62, 24.06], [-7.2, 3.59, 24.06], [-5.52, 4.5, 21.58], [-5.7, 1.62, 21.72], [-4.11, 2.57, 19.29], [-6.54, 3.73, 18.99]], "relaxed_positions_A": [[-6.02, 6.72, 7.0], [-4.51, 0.64, 6.93], [-6.02, 2.35, 6.83], [-4.51, 2.85, 7.4], [-3.01, 4.54, 7.79], [-4.52, 6.29, 7.65], [-4.52, 7.71, 9.06], [-6.02, 1.7, 9.12], [-4.52, 3.51, 9.15], [-3.01, 3.86, 9.96], [-4.51, 5.7, 10.05], [-3.01, 7.49, 10.11], [-6.02, 1.07, 11.37], [-4.51, 2.88, 11.44], [-6.02, 4.71, 11.5], [-4.51, 5.07, 12.29], [-3.02, 6.89, 12.37], [-4.52, 0.9, 12.44], [-4.51, 2.24, 13.69], [-6.02, 4.06, 13.75], [-4.52, 5.88, 13.84], [-3.01, 6.24, 14.64], [-4.51, 0.25, 14.67], [-3.02, 2.06, 14.73], [-6.01, 3.44, 16.01], [-4.51, 5.25, 16.06], [-6.01, 6.98, 16.32], [-4.5, 7.45, 17.01], [-3.01, 1.38, 16.91], [-4.52, 3.12, 16.9], [-3.01, 6.72, 7.0], [-1.51, 0.64, 6.93], [-3.01, 2.35, 6.83], [-1.5, 2.85, 7.4], [0.0, 4.54, 7.79], [-1.51, 6.29, 7.65], [-1.51, 7.71, 9.06], [-3.01, 1.7, 9.12], [-1.51, 3.51, 9.15], [-0.0, 3.86, 9.96], [-1.5, 5.7, 10.05], [-0.0, 7.49, 10.11], [-3.01, 1.07, 11.37], [-1.5, 2.88, 11.44], [-3.01, 4.71, 11.5], [-1.51, 5.07, 12.29], [-0.0, 6.89, 12.38], [-1.51, 0.91, 12.44], [-1.51, 2.25, 13.69], [-3.01, 4.06, 13.75], [-1.51, 5.88, 13.84], [-0.0, 6.24, 14.65], [-1.51, 0.25, 14.69], [-0.01, 2.07, 14.75], [-3.02, 3.42, 16.04], [-1.52, 5.24, 16.04], [-3.01, 7.03, 16.26], [-1.51, 7.42, 16.95], [-0.01, 1.39, 16.91], [-1.53, 3.12, 16.88], [-0.0, 6.72, 7.0], [-7.52, 0.64, 6.93], [-0.0, 2.35, 6.83], [-7.52, 2.85, 7.4], [-6.02, 4.54, 7.79], [1.5, 6.29, 7.65], [1.5, 7.71, 9.06], [0.0, 1.7, 9.12], [-7.52, 3.51, 9.15], [-6.02, 3.86, 9.96], [1.5, 5.7, 10.05], [-6.02, 7.49, 10.11], [0.0, 1.07, 11.37], [-7.52, 2.88, 11.44], [0.0, 4.71, 11.5], [1.5, 5.07, 12.29], [-6.02, 6.89, 12.38], [-7.53, 0.91, 12.44], [-7.52, 2.25, 13.69], [-0.0, 4.07, 13.76], [1.5, 5.88, 13.84], [-6.02, 6.25, 14.65], [-7.52, 0.26, 14.69], [-6.02, 2.06, 14.74], [-0.01, 3.45, 16.07], [1.52, 5.24, 16.05], [0.0, 6.95, 16.33], [1.5, 7.44, 16.93], [-6.0, 1.43, 16.92], [-7.52, 3.11, 16.84], [1.78, 6.58, 29.09], [-1.24, 7.55, 29.09], [-2.74, 0.75, 26.59], [0.26, 5.61, 26.67], [1.77, 6.58, 24.15], [-1.24, 7.55, 24.15], [-2.61, 0.61, 21.84], [0.42, 5.38, 21.57], [-6.16, 6.57, 18.57], [-1.07, 7.57, 19.45], [-7.25, 0.74, 29.09], [-1.24, 1.71, 29.09], [0.26, 2.69, 26.59], [-5.76, 7.56, 26.67], [-7.26, 0.74, 24.15], [-1.24, 1.71, 24.15], [0.46, 2.52, 21.71], [-5.68, 7.37, 21.7], [-7.25, 0.66, 19.35], [-1.31, 1.79, 19.45], [-1.23, 4.63, 29.09], [-4.25, 5.61, 29.09], [-2.74, 6.59, 26.59], [-2.75, 3.67, 26.67], [-1.24, 4.63, 24.15], [-4.25, 5.61, 24.15], [-2.77, 6.5, 21.67], [-2.6, 3.65, 21.76], [-0.1, 4.41, 18.33], [-3.06, 5.16, 18.7], [-4.24, 2.69, 29.09], [-7.25, 3.66, 29.09], [-5.75, 4.64, 26.59], [-5.76, 1.72, 26.67], [-4.25, 2.69, 24.15], [-7.26, 3.66, 24.15], [-5.58, 4.5, 21.69], [-5.66, 1.61, 21.76], [-4.11, 2.53, 19.36], [-6.48, 3.76, 18.98]], "largest_force_eV_per_A": 0.033}, "notes_on_the_results": {"warnings": ["The joined cell has rearranged, moving an atom of Li in LiPb by 1.4 Å, and another search could end elsewhere."]}, "run_times": ["structure search with the learned potential PET-MAD and D3 (130 atoms): 194 s on 16 vCPUs (AMD EPYC).", "r²SCAN+rVV10 relaxation of a slab in our DFT code, 3 runs (40 to 130 atoms): 96 to 128 s each on 16 vCPUs (Intel Xeon).", "r²SCAN+rVV10 single point of a slab in our DFT code, 3 runs (40 to 130 atoms): 50 to 196 s each on 16 vCPUs (Intel Xeon)."]}